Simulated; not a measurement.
{"material": "Pm-3m FeNi₃(100) on P6/mmm YSi₂(10-10)", "family": "joints between two conductors", "design": {"substrate": "YSi2 P6/mmm", "film": "FeNi3", "fit": 1}, "method": "One abrupt interface between two stoichiometric slabs in vacuum, at 0 K, with the film strained to the substrate. Indices are on the axes of each space group's standard setting. Each crystal was relaxed beforehand in r²SCAN+rVV10 in VASP. The learned potential PET-MAD ranked its faces and endings, and with D3 chose the arrangement, and but for magnetic metals and some other magnets set the film's thinning and inner displacements and each slab's far face, which DFT holds as they are. r²SCAN+rVV10 in our DFT code (PAW, 480 eV, dipole correction) relaxed up to 6 Å on each side of the interface, and the same atoms of each slab alone, for up to three pairs of endings. The values are those of the pair with the highest work of separation less the cost of its two cuts, which is the potential's less what the bare slabs gain in DFT.", "check_against_measurements": {"summary": "The works were compared with published values for 30 pairs. The 6 pairs of solid elements, whose values rest on estimated surface energies, were 0.27 J/m² off (root mean square), but the 24 of a metal on a carbide, nitride or boride, mostly measured as liquid drops and then raised by 28% (the median by which the solid metals' calculated surface energies exceed their liquids' measured surface tensions), were 1.3 J/m² too high on average, and their differences hardly beat predicting none (1.15 against 1.26 J/m²). The work functions of 41 faces, nearly all of elements, were 0.31 eV off, and 0.11 eV too low on average. Works between other compounds, and the distance, are unchecked. About a fifth of the library was added after this comparison: most of its magnets, ordered alloys and semimetals, every crystal of over 24 atoms, and those with Pr, Nd or a noble gas.", "properties": {"work of separation": {"bar": "missed, with an error in a change of 1.18 J/m², against a bar of 0.45 and 1.44 for predicting no change", "least_change_taken_as_resolved": "1.45 J/m²"}, "contact potential": {"bar": "missed, with an error in a change of 0.41 eV, against a bar of 0.30 and 0.82 for predicting no change", "least_change_taken_as_resolved": "0.45 eV"}}}, "warnings": ["Nothing tests how far the two crystals would react in time, or whether this interface could be grown. Other faces, endings or oxygen contents can give very different values."], "substrate": {"formula": "YSi2", "space_group": "P6/mmm", "lattice_lengths_A": [4.067, 4.067, 3.975], "face": "(10-10)", "cells_in_the_ending": 1, "outer_planes_before_relaxing": "Si, Y at 1.2 Å, Si at 2.3 Å", "on_the_relaxed_bare_face": "each element's outermost atom lies at a depth of 0.0 Å for Si and 1.1 Å for Y", "bare_work_function_eV": 4.56}, "film": {"formula": "FeNi3", "space_group": "Pm-3m", "lattice_lengths_A": [3.505, 3.505, 3.505], "face": "(100)", "cells_in_the_ending": 1, "outer_planes_before_relaxing": "Ni₂, FeNi at 1.8 Å", "on_the_relaxed_bare_face": "each element's outermost atom lies at a depth of 0.0 Å for Ni and 1.6 Å for Fe", "note": "The lattice lengths are the unstrained crystal's, and the bare levels the strained film's.", "bare_work_function_eV": 4.72}, "fit": "5 cells of FeNi₃(100) on 4 of YSi₂(10-10), with [02-1] along [0001], in 64.7 Å² and 128 atoms; the film is strained by +3.8% and +1.5% in the plane and −2.9% along its normal", "values": {"work_of_separation_J_per_m2": 4.01, "shortest_distance_across_A": 2.16, "contact_potential_eV": 0.16}, "standard_errors": {}, "definitions": {"work_of_separation_J_per_m2": "The energy to part the interface into two relaxed slabs, with the film still strained.", "shortest_distance_across_A": "The shortest distance between an atom of the substrate and one of the film.", "contact_potential_eV": "The film's work function less the substrate's, on the bare faces that join."}, "search": ["the learned potential PET-MAD, with D3's dispersion, relaxed 32 placings of 2 pairs of endings, and has a work of separation of 4.05 J/m² for this one", "YSi₂ ends, before relaxing and in one cell of its face, in Si, Y at 1.2 Å, Si at 2.3 Å", "FeNi₃ ends, before relaxing and in one cell of its face, in Ni₂, FeNi at 1.8 Å", "the potential has no spin, and was given Cr in place of Fe", "in the search, ferromagnetic FeNi₃ kept its bulk's structure throughout"], "other_endings": ["in the same DFT with FeNi₃ ending in FeNi, Ni₂ at 1.8 Å, which ranks 0.63 J/m² behind: contact potential +0.19 eV and work of separation 3.43 J/m², with a bare work function of 4.75 eV for FeNi₃ and Ni–Si nearest across (its joined cell's furthest atom, of Si, moved 0.63 Å)"], "bonding": "shortest distance across 2.16 Å (Ni–Si, the film's atom first); contacts within 1.17 times their covalent radii and 0.7 Å of both atoms' shortest: Ni–Si 24.7 per nm² at 2.16–2.47 Å, Ni–Y 6.2 per nm² at 2.86–2.88 Å", "structure": {"cell_A": [[7.951, 0.0, 0.0], [0.0, 8.133, 0.0], [0.0, 0.0, 40.32]], "symbols": "Si Y Si Si Y Si Si Y Si Si Y Si Si Y Si Si Y Si Si Y Si Si Y Si Si Y Si Si Y Si Si Y Si Si Y Si Si Y Si Si Y Si Si Y Si Si Y Si Fe Ni Ni Ni Fe Ni Ni Ni Fe Ni Ni Ni Fe Ni Ni Ni Fe Ni Ni Ni Fe Ni Ni Ni Fe Ni Ni Ni Fe Ni Ni Ni Fe Ni Ni Ni Fe Ni Ni Ni Fe Ni Ni Ni Fe Ni Ni Ni Fe Ni Ni Ni Fe Ni Ni Ni Fe Ni Ni Ni Fe Ni Ni Ni Fe Ni Ni Ni Fe Ni Ni Ni Fe Ni Ni Ni Fe Ni Ni Ni", "substrate_atoms": 48, "positions_from_the_learned_potential_A": [[1.99, 4.06, 7.11], [0.0, 2.03, 8.2], [1.99, 8.13, 9.39], [1.99, 2.03, 10.59], [7.95, 8.13, 11.79], [1.99, 2.03, 12.91], [1.99, 4.07, 14.08], [7.94, 2.03, 15.17], [1.99, 8.12, 16.41], [1.81, 2.01, 17.59], [7.92, 7.74, 18.75], [1.36, 1.78, 19.87], [1.99, 8.13, 7.11], [0.0, 6.1, 8.2], [1.99, 4.06, 9.39], [1.99, 6.1, 10.59], [7.95, 4.07, 11.79], [1.99, 6.1, 12.91], [1.99, 8.13, 14.08], [7.94, 6.1, 15.24], [2.0, 4.06, 16.4], [2.17, 6.11, 17.6], [0.06, 4.36, 18.62], [2.65, 6.34, 19.88], [5.96, 4.06, 7.11], [3.98, 2.03, 8.2], [5.96, 8.13, 9.39], [5.96, 2.03, 10.59], [3.97, 8.13, 11.79], [5.96, 2.03, 12.91], [5.96, 4.07, 14.08], [3.98, 2.03, 15.23], [5.97, 8.13, 16.44], [6.14, 2.05, 17.64], [4.0, 0.37, 18.75], [6.65, 2.31, 19.93], [5.96, 8.13, 7.11], [3.98, 6.1, 8.2], [5.96, 4.06, 9.39], [5.96, 6.1, 10.59], [3.97, 4.07, 11.79], [5.96, 6.1, 12.91], [5.96, 8.13, 14.08], [3.98, 6.1, 15.17], [5.96, 4.06, 16.41], [5.79, 6.07, 17.63], [3.91, 3.75, 18.64], [5.3, 5.81, 19.92], [7.57, 4.87, 33.21], [6.77, 2.43, 33.21], [0.41, 3.24, 31.51], [5.98, 4.06, 31.51], [7.57, 4.87, 29.81], [6.77, 2.43, 29.81], [0.41, 3.24, 28.1], [5.98, 4.06, 28.1], [7.57, 4.87, 26.4], [6.77, 2.43, 26.4], [0.41, 3.24, 24.7], [5.98, 4.06, 24.7], [7.57, 4.87, 23.0], [6.77, 2.43, 23.0], [0.41, 3.24, 21.3], [5.98, 4.06, 21.3], [1.21, 1.62, 33.21], [0.41, 7.31, 33.21], [2.0, 8.12, 31.51], [7.57, 0.8, 31.51], [1.21, 1.62, 29.81], [0.41, 7.31, 29.81], [2.0, 8.12, 28.1], [7.57, 0.8, 28.1], [1.21, 1.62, 26.4], [0.41, 7.31, 26.4], [2.0, 8.12, 24.7], [7.57, 0.8, 24.7], [1.21, 1.62, 23.0], [0.41, 7.31, 23.0], [2.0, 8.12, 21.3], [7.57, 0.8, 21.3], [4.39, 3.24, 33.21], [3.59, 0.8, 33.21], [5.18, 1.62, 31.51], [2.8, 2.43, 31.51], [4.39, 3.24, 29.81], [3.59, 0.8, 29.81], [5.18, 1.62, 28.1], [2.8, 2.43, 28.1], [4.39, 3.24, 26.4], [3.59, 0.8, 26.4], [5.18, 1.62, 24.7], [2.8, 2.43, 24.7], [4.39, 3.24, 23.0], [3.59, 0.8, 23.0], [5.18, 1.62, 21.3], [2.8, 2.43, 21.3], [5.98, 8.12, 33.21], [5.18, 5.68, 33.21], [6.77, 6.5, 31.51], [4.39, 7.31, 31.51], [5.98, 8.12, 29.81], [5.18, 5.68, 29.81], [6.77, 6.5, 28.1], [4.39, 7.31, 28.1], [5.98, 8.12, 26.4], [5.18, 5.68, 26.4], [6.77, 6.5, 24.7], [4.39, 7.31, 24.7], [5.98, 8.12, 23.0], [5.18, 5.68, 23.0], [6.77, 6.5, 21.3], [4.39, 7.31, 21.3], [2.8, 6.5, 33.21], [2.0, 4.06, 33.21], [3.59, 4.87, 31.51], [1.21, 5.68, 31.51], [2.8, 6.5, 29.81], [2.0, 4.06, 29.81], [3.59, 4.87, 28.1], [1.21, 5.68, 28.1], [2.8, 6.5, 26.4], [2.0, 4.06, 26.4], [3.59, 4.87, 24.7], [1.21, 5.68, 24.7], [2.8, 6.5, 23.0], [2.0, 4.06, 23.0], [3.59, 4.87, 21.3], [1.21, 5.68, 21.3]], "relaxed_positions_A": [[1.99, 4.06, 7.11], [0.0, 2.03, 8.2], [1.99, 8.13, 9.39], [1.99, 2.03, 10.59], [7.95, 8.13, 11.79], [1.99, 2.03, 12.91], [1.99, 4.07, 14.08], [7.95, 2.03, 15.15], [1.99, 8.13, 16.39], [1.83, 2.01, 17.62], [7.92, 7.83, 18.68], [1.41, 1.8, 19.92], [1.99, 8.13, 7.11], [0.0, 6.1, 8.2], [1.99, 4.06, 9.39], [1.99, 6.1, 10.59], [7.95, 4.07, 11.79], [1.99, 6.1, 12.91], [1.99, 8.13, 14.08], [7.95, 6.1, 15.2], [1.99, 4.06, 16.4], [2.15, 6.11, 17.62], [0.06, 4.33, 18.63], [2.59, 6.31, 19.92], [5.96, 4.06, 7.11], [3.98, 2.03, 8.2], [5.96, 8.13, 9.39], [5.96, 2.03, 10.59], [3.97, 8.13, 11.79], [5.96, 2.03, 12.91], [5.96, 4.07, 14.08], [3.98, 2.02, 15.2], [5.97, 8.13, 16.42], [6.12, 2.03, 17.65], [4.01, 0.29, 18.68], [6.6, 2.26, 19.95], [5.96, 8.13, 7.11], [3.98, 6.1, 8.2], [5.96, 4.06, 9.39], [5.96, 6.1, 10.59], [3.97, 4.07, 11.79], [5.96, 6.1, 12.91], [5.96, 8.13, 14.08], [3.98, 6.11, 15.15], [5.96, 4.06, 16.38], [5.81, 6.09, 17.64], [3.92, 3.78, 18.64], [5.36, 5.85, 19.95], [7.57, 4.87, 33.21], [6.77, 2.43, 33.21], [0.41, 3.24, 31.51], [5.98, 4.06, 31.51], [7.57, 4.87, 29.8], [6.77, 2.43, 29.8], [0.41, 3.24, 28.1], [5.98, 4.06, 28.1], [7.57, 4.87, 26.4], [6.77, 2.43, 26.4], [0.42, 3.23, 24.7], [5.98, 4.06, 24.72], [7.54, 4.85, 23.02], [6.77, 2.44, 23.0], [0.4, 3.27, 21.28], [5.98, 4.06, 21.21], [1.21, 1.62, 33.21], [0.41, 7.31, 33.21], [2.0, 8.12, 31.51], [7.57, 0.8, 31.51], [1.21, 1.62, 29.8], [0.41, 7.31, 29.8], [2.0, 8.12, 28.1], [7.57, 0.8, 28.1], [1.21, 1.62, 26.4], [0.41, 7.31, 26.4], [2.0, 8.12, 24.72], [7.57, 0.81, 24.7], [1.23, 1.61, 22.98], [0.44, 7.34, 23.02], [2.0, 8.12, 21.19], [7.59, 0.78, 21.3], [4.39, 3.24, 33.21], [3.59, 0.8, 33.21], [5.18, 1.62, 31.51], [2.8, 2.43, 31.51], [4.39, 3.24, 29.8], [3.59, 0.8, 29.8], [5.18, 1.62, 28.1], [2.8, 2.43, 28.1], [4.39, 3.24, 26.4], [3.59, 0.8, 26.4], [5.18, 1.61, 24.7], [2.8, 2.43, 24.7], [4.42, 3.26, 23.02], [3.57, 0.78, 23.02], [5.1, 1.56, 21.35], [2.89, 2.47, 21.35], [5.98, 8.12, 33.21], [5.18, 5.68, 33.21], [6.77, 6.5, 31.51], [4.39, 7.31, 31.51], [5.98, 8.12, 29.8], [5.18, 5.68, 29.8], [6.77, 6.5, 28.1], [4.39, 7.31, 28.1], [5.98, 8.12, 26.4], [5.18, 5.68, 26.4], [6.77, 6.5, 24.7], [4.38, 7.3, 24.7], [5.98, 8.12, 23.0], [5.19, 5.67, 23.0], [6.85, 6.55, 21.35], [4.36, 7.33, 21.3], [2.8, 6.5, 33.21], [2.0, 4.06, 33.21], [3.59, 4.87, 31.51], [1.21, 5.68, 31.51], [2.8, 6.5, 29.8], [2.0, 4.06, 29.8], [3.59, 4.87, 28.1], [1.21, 5.68, 28.1], [2.8, 6.5, 26.4], [2.0, 4.06, 26.4], [3.59, 4.88, 24.7], [1.2, 5.68, 24.7], [2.78, 6.5, 22.98], [2.0, 4.06, 23.01], [3.61, 4.85, 21.29], [1.11, 5.64, 21.35]], "largest_force_eV_per_A": 0.044}, "run_times": ["structure search with the learned potential PET-MAD and D3 (128 atoms): 142 s on 16 vCPUs (Intel Xeon).", "r²SCAN+rVV10 relaxation of a slab in our DFT code, 5 runs (48 to 128 atoms): 37 to 1,107 s each on 16 vCPUs (AMD EPYC, Intel Xeon).", "r²SCAN+rVV10 single point of a slab in our DFT code, 2 runs (128 atoms): 380 to 501 s each on 60 vCPUs (AMD EPYC, Intel Xeon).", "r²SCAN+rVV10 single point of a slab in our DFT code, 3 runs (48 to 80 atoms): 28 to 670 s each on 16 vCPUs (AMD EPYC, Intel Xeon)."]}